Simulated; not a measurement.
{"formula": "C8H5KO4", "space_group": "Pca2_1", "property": "relaxed structure and formation energy", "method": {"name": "r²SCAN+rVV10", "program": "dft", "known_error": "On molecular and organic crystals with hydrogen in our tests, none with a Hubbard U, it put 14 formation energies 0.1 eV per atom below their measured enthalpies, and made volumes 5% too small, on average. Its competing phases and elements may have used any of our builds. Put on one zero, their energies agreed within 0.13 meV per atom in nine of ten, but about one magnetic run in fifty ended in another state."}, "notes": ["The hull is built from a list of measured and predicted phases of these elements, in the same method. Most of those were relaxed by a learned potential and then loosely by DFT, which in a few left the potential's cell as it was.", "The formation energy leaves out zero-point energy, which matters with so much hydrogen.", "An organic compound can lie far above the hull and still keep, since its bonds change only over high barriers.", "The groups are judged by their atoms' distances, and leave out bonds to metals.", "A label such as H1 counts that element's sites, in the structure's order.", "The formation energy is relative to bcc K, H₂ molecules, graphite and O₂ molecules.", "Our list of phases has no other structure of this formula, so none was compared.", "The gap in r²SCAN+rVV10 is typically 20 to 30% too narrow, by our tests."], "values": {"formation_energy_eV_per_atom": -0.614, "energy_above_hull_meV_per_atom": 163, "cohesive_energy_eV_per_atom": 5.37, "band_gap_eV": 3.73, "gap_is_direct": false, "least_direct_gap_eV": 3.75, "density_g_per_cm3": 1.73, "volume_Å3_per_atom": 10.9, "magnetic_order": "none", "covalent_groups_of_non_metals_per_formula_unit": {"C8H5O4": 1}, "dimensions_of_bonding": 2, "is_polar": true, "nearest_neighbours_Å": {"H–O": 1.04, "H–C": 1.08, "C–O": 1.23, "C–C": 1.39, "K–O": 2.61}, "neighbours": {"K": "8 O (7 at 2.61 to 3.09 and 1 at 3.48 Å) [1 more O at 3.86 Å]", "H1, H3, H4 and H5": "1 C at 1.08 to 1.09 Å", "H2": "1 O at 1.04 Å, facing 1 O at 1.49 Å (O–H···O 177°)", "C1, C4, C6 and C7": "1 H at 1.08 to 1.09 Å and 2 C at 1.39 to 1.40 Å (C–C–C 119 to 121°)", "C2 and C3": "3 C at 1.39 to 1.50 Å", "C5 and C8": "2 O at 1.23 to 1.31 Å (124° apart) and 1 C at 1.49 to 1.50 Å", "O1": "1 C at 1.27 Å and 2 K at 2.75 and 2.76 Å", "O2": "1 C at 1.25 Å and 3 K (1 at 2.61, 1 at 2.72 and 1 at 2.91 Å)", "O3": "1 C at 1.23 Å and 3 K (1 at 2.81, 1 at 3.09 and 1 at 3.48 Å)", "O4": "1 H at 1.04 Å and 1 C at 1.31 Å"}, "shortest_distances_of_other_pairs_Å": {"K–C": 3.0, "K–K": 3.77}, "lowest_mixture_of_other_formulas": [{"formula": "C", "share_of_atoms": 0.417}, {"formula": "H2O", "space_group": "R-3", "share_of_atoms": 0.292, "formation_energy_eV_per_atom": -1.067, "structure_is_from": "the Materials Project"}, {"formula": "K4(CO3)2·3H2O", "space_group": "C2/c", "share_of_atoms": 0.292, "formation_energy_eV_per_atom": -1.595, "structure_is_from": "the Materials Project"}], "energy_above_that_mixture_meV_per_atom": 163}, "structure": {"cell": {"a": 9.493, "b": 13.056, "c": 6.332}, "sites": [["K", "4a", 0.095, 0.0368, 0.0106], ["H", "4a", 0.0496, 0.5325, 0.1375], ["H", "4a", 0.1194, 0.7829, 0.2048], ["H", "4a", 0.1501, 0.5888, 0.5888], ["H", "4a", 0.2602, 0.4763, 0.3397], ["H", "4a", 0.2697, 0.3029, 0.492], ["C", "4a", 0.0534, 0.4565, 0.2065], ["C", "4a", 0.063, 0.2611, 0.387], ["C", "4a", 0.056, 0.7076, 0.7733], ["C", "4a", 0.059, 0.6104, 0.6815], ["C", "4a", 0.0712, 0.1589, 0.4957], ["C", "4a", 0.1711, 0.4252, 0.3204], ["C", "4a", 0.1767, 0.3276, 0.4071], ["C", "4a", 0.177, 0.7788, 0.7469], ["O", "4a", -0.0016, 0.8527, 0.1657], ["O", "4a", 0.1481, 0.0917, 0.4165], ["O", "4a", 0.1621, 0.8723, 0.7435], ["O", "4a", 0.2013, 0.7317, 0.2284]], "relaxed_in": "r²SCAN+rVV10", "before_relaxation": {"source": "a measured one from the Crystallography Open Database", "space_group": "Pca2_1", "cell": {"a": 9.595, "b": 13.296, "c": 6.466}, "sites": [["K", "4a", 0.0989, 0.0388, 0], ["H", "4a", 0.04, 0.5134, 0.154], ["H", "4a", 0.139, 0.7715, 0.221], ["H", "4a", 0.141, 0.5973, 0.61], ["H", "4a", 0.237, 0.4684, 0.335], ["H", "4a", 0.248, 0.3034, 0.48], ["C", "4a", 0.047, 0.4507, 0.2114], ["C", "4a", 0.058, 0.2586, 0.3846], ["C", "4a", 0.059, 0.7109, 0.7736], ["C", "4a", 0.0635, 0.6154, 0.6863], ["C", "4a", 0.0686, 0.1574, 0.4877], ["C", "4a", 0.1626, 0.4204, 0.323], ["C", "4a", 0.169, 0.3253, 0.4071], ["C", "4a", 0.1781, 0.7824, 0.743], ["O", "4a", 0.0002, 0.8561, 0.1526], ["O", "4a", 0.1448, 0.0931, 0.4073], ["O", "4a", 0.1611, 0.8727, 0.7311], ["O", "4a", 0.2017, 0.7372, 0.2299]]}}, "measured": ["Measured at an unlisted temperature: a = 9.595 Å, b = 13.296 Å and c = 6.466 Å (The journal of physical chemistry. B, 2013; COD 1511782). The relaxed volume is 4.9% smaller. In the measured cell, the relaxed fractional coordinates put every atom but H within 0.12 Å of its measured place, and every H within 0.30 Å. A measured place of H is often rough, above all where it was found with X-rays, which hardly see H and put it too near the atom that it is bonded to."], "notes_on_the_results": {"notes": ["DFT reaches this structure both by itself and after a learned potential has taken the relaxation's first steps. No distortion of lower symmetry was looked for, except any that an order of spins or orbitals brings, so the crystal may be unstable against one.", "The strongest bonds, judged by their lengths, form layers, and the shortest contact between those is H–H at 2.33 Å. Between atoms other than H it is C–C at 3.49 Å.", "No moments survive from a start with parallel spins.", "The band gap is indirect, from Γ to a point near k = (0.38, 0.38, 0.02). The least direct gap lies at a point near k = (0.34, 0, 0). Here k is in the reciprocal axes of the conventional cell."]}, "run_times": {"relaxation_and_ground_state": ["The learned potential PET-MAD, first guess at the structure, which DFT may not use (72 atoms): 41 s on 4 vCPUs (AMD EPYC).", "r²SCAN+rVV10 single point, 2 runs (72 atoms, 12 k-points, spin-polarised): 21 to 24 s each on 16 vCPUs (AMD EPYC).", "r²SCAN+rVV10 relaxation, 3 runs (72 atoms): from 36 s (48 k-points, 2 steps) to 48 s (12 k-points, 12 steps) on 16 vCPUs (AMD EPYC), summing to 2.0 min.", "r²SCAN+rVV10 single point with band energies, 3 runs (72 atoms, 12 k-points): from 31 s (bands at 15 k-points) to 46 s (bands at 26 k-points) on 16 vCPUs (AMD EPYC), summing to 2.0 min.", "Together these used 79 vCPU-minutes."]}}